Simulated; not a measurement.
{"formula": "Ca3Au8Sn3", "space_group": "C2/m", "property": "plasma frequency and Fermi velocity", "method": {"name": "r²SCAN", "program": "The DFT code and BoltzTraP2 26.3.1", "known_error": "In our tests on 28 metals, its plasma frequencies missed the measured ones by 13% in the median and were mostly too high, most of all in the magnets Fe and FeSn, at 1.7 and 2.6 times the measured."}, "notes": ["BoltzTraP2 interpolated the bands from 3958 irreducible k-points. The sums over the Fermi surface are at 300 K, without spin–orbit coupling. The plasma frequency is Drude's, unscreened. All electrons are taken to have one mean free path λ, which isn't calculated. Correlations that make electrons heavier are left out."], "caution": "The crystal's structure or ground state is in some doubt; see the notes after the results.", "structure": {"cell": {"a": 16.738, "b": 4.661, "c": 9.642, "beta": 124.63}, "sites": [["Ca", "2a", 0, 0, 0], ["Ca", "4i", 0.2989, 0, 0.27], ["Au", "4i", 0.1295, 0, 0.8546], ["Au", "4i", 0.1349, 0, 0.4188], ["Au", "4i", 0.3423, 0, 0.9714], ["Au", "4i", 0.4981, 0, 0.681], ["Sn", "2c", 0, 0, 0.5], ["Sn", "4i", 0.3304, 0, 0.6854]], "relaxed_in": "r²SCAN", "starting_structure": "a calculated one from the Alexandria database"}, "values": {"plasma_frequency_eV": 4.13, "rms_fermi_velocity_1e5_m_per_s": 6.05, "resistivity_times_mean_free_path_1e-16_ohm_m2": 18.7, "lowest_plasma_frequency_eV": 3.37, "highest_plasma_frequency_eV": 4.84, "resistivity_times_mean_free_path_along_best_axis_1e-16_ohm_m2": 14.0, "resistivity_times_mean_free_path_along_worst_axis_1e-16_ohm_m2": 25.6}, "ground_state": {"method": "r²SCAN", "program": "dft", "energy_above_hull_meV_per_atom": 13, "magnetic_order": "none"}, "notes_on_the_results": {"notes": ["The plasma frequency is 4.84 eV along b, 4.04 at 5° from c and 3.37 at 5° from the normal to the bc plane, with a root mean square of 4.13. On their own k-mesh, these sums have 0.39 states per eV and atom at the Fermi level.", "The resistivity times λ is 14.0 × 10⁻¹⁶ Ω m² along b, 19.9 at 7° from c and 25.6 at 7° from the normal to the bc plane, with a harmonic mean of 18.7.", "The remaining notes are on the crystal's structure and ground state.", "Another structure of this formula, one built by analogy with a form of Sr₃Au₈Sn₃, in space group Pnnm, lies 7 meV per atom below the crystal."]}, "run_times": {"this_property": ["r²SCAN single point with band energies, 14 runs (14 atoms, 144 k-points): from 19 s (bands at 72 k-points) to 67 s (bands at 791 k-points) on 16 vCPUs (AMD EPYC), summing to 11 min.", "BoltzTraP2, band interpolation and Boltzmann transport, 4 runs (14 atoms): from 3 s (7 bands, 72 irreducible k-points) to 16 s (8 bands, 1,412 irreducible k-points) on 4 vCPUs (AMD EPYC), summing to 32 s.", "BoltzTraP2, band interpolation and Boltzmann transport (14 atoms, 8 bands, 3,958 irreducible k-points): 47 s on 32 vCPUs (AMD EPYC).", "Together these used 3.4 vCPU-hours."]}}